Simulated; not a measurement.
{"formula": "HfCoSn", "space_group": "P-62m", "property": "plasma frequency and Fermi velocity", "method": {"name": "r²SCAN", "program": "The DFT code and BoltzTraP2 26.3.1", "known_error": "In our tests on 28 metals, its plasma frequencies missed the measured ones by 13% in the median and were mostly too high, most of all in the magnets Fe and FeSn, at 1.7 and 2.6 times the measured."}, "notes": ["BoltzTraP2 interpolated the bands from 406 irreducible k-points. The sums over the Fermi surface are at 300 K, without spin–orbit coupling. The plasma frequency is Drude's, unscreened. All electrons are taken to have one mean free path λ, which isn't calculated. Correlations that make electrons heavier are left out.", "These are the figures of the magnetic order that is given, and can change much with that order.", "The remaining notes are on the crystal's structure and ground state.", "r²SCAN puts the magnetic metals Cr, Fe and Co too low in energy beside many of their compounds, so one that has been made can seem unstable, most of all where that element is among its competing phases.", "r²SCAN can give a metal moments that are too large, or that the real one lacks, and can choose the wrong order."], "caution": "Some of these results are doubtful; see the notes after them.", "structure": {"cell": {"a": 7.11, "c": 3.543}, "sites": [["Hf", "3f", 0.3942, 0, 0], ["Co", "1a", 0, 0, 0], ["Co", "2d", "1/3", "2/3", 0.5], ["Sn", "3g", 0.7349, 0, 0.5]], "relaxed_in": "r²SCAN", "starting_structure": "a calculated one from the Alexandria database"}, "values": {"plasma_frequency_eV": 2.09, "rms_fermi_velocity_1e5_m_per_s": 3.59, "resistivity_times_mean_free_path_1e-16_ohm_m2": 42.9, "lowest_plasma_frequency_eV": 0.83, "highest_plasma_frequency_eV": 3.42, "resistivity_times_mean_free_path_along_best_axis_1e-16_ohm_m2": 16.1, "resistivity_times_mean_free_path_along_worst_axis_1e-16_ohm_m2": 257}, "ground_state": {"method": "r²SCAN", "program": "dft", "energy_above_hull_meV_per_atom": 13, "magnetic_order": "antiferromagnetic"}, "notes_on_the_results": {"notes": ["The plasma frequency is 0.83 eV in the ab plane and 3.42 along c, with a root mean square of 2.09. On their own k-mesh, these sums have 0.22 states per eV and atom at the Fermi level.", "The resistivity times λ is 257 × 10⁻¹⁶ Ω m² in the ab plane and 16.1 along c, with a harmonic mean of 42.9.", "Its free electrons move almost only along one direction. Such a metal often opens a gap by a Peierls distortion, which needs a larger cell or less symmetry than the relaxation allows."]}, "run_times": {"this_property": ["r²SCAN single point with band energies, 5 runs (9 atoms, 686 k-points, spin-polarised): from 27 s (bands at 180 k-points) to 62 s (bands at 320 k-points) on 16 vCPUs, summing to 3.3 min.", "BoltzTraP2, band interpolation and Boltzmann transport, 3 runs (9 atoms, 10 bands): from 4 s (63 irreducible k-points) to 8 s (406 irreducible k-points) on 4 vCPUs (Intel Xeon), summing to 16 s.", "Together these used 54 vCPU-minutes."]}}